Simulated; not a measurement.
{"formula": "BaYb2CuO5", "space_group": "Pnma", "property": "relaxed structure and ground state", "method": {"name": "B3LYP", "program": "dft", "in_general": "The crystal is relaxed with density functional theory in a plane-wave PAW code, using B3LYP, a hybrid functional that was fitted to molecules, with a fifth of exact exchange, with spin. DFT starts from a learned potential's guess (PET-MAD or PET-OMat) where that lies near the starting structure, and from the starting structure too where the guess goes far. A few collinear magnetic orders are tried wherever a moment survives, and the relaxation keeps the starting symmetry unless such an order lowers it. All this is at 0 K, for perfectly ordered crystals, without zero-point energy, spin–orbit coupling, a Hubbard U or long-range dispersion forces. Here r²SCAN relaxes each crystal first and searches its magnetic orders. B3LYP then relaxes it again on a coarser k-mesh, and its energy is corrected to the usual mesh by the change that r²SCAN shows between the two. In HSE06, where we tested it, that leaves an error of about 2 meV per atom in an insulator, and up to 20 in a metal. Where both functionals give a crystal no moments and a gap of over 0.15 eV, and r²SCAN shows that the coarser mesh displaces its structure, that is corrected in the same way."}, "notes": ["Yb's 4f electrons are in the valence. Functionals often place such levels poorly, and we haven't tested B3LYP on them."], "structure": {"cell": {"a": 12.147, "b": 5.658, "c": 7.199}, "sites": [["Ba", "4c", 0.0963, 0.25, 0.0688], ["Yb", "4c", 0.2135, 0.25, 0.6138], ["Yb", "4c", 0.4271, 0.25, 0.8952], ["Cu", "4c", 0.3397, 0.25, 0.2813], ["O", "4c", 0.4007, 0.25, 0.586], ["O", "8d", 0.0696, 0.505, 0.6577], ["O", "8d", 0.229, 0.0033, 0.3564]], "relaxed_in": "B3LYP", "starting_structure": "a measured one from the Crystallography Open Database", "before_relaxation": {"space_group": "Pnma", "cell": {"a": 12.065, "b": 5.615, "c": 7.057}, "sites": [["Ba", "4c", 0.0952, 0.25, 0.0708], ["Yb", "4c", 0.2116, 0.25, 0.6176], ["Yb", "4c", 0.4262, 0.25, 0.8972], ["Cu", "4c", 0.3406, 0.25, 0.2874], ["O", "4c", 0.3989, 0.25, 0.5847], ["O", "8d", 0.0671, 0.5065, 0.6649], ["O", "8d", 0.2279, 0.0025, 0.3594]]}}, "values": {"volume_Å3_per_atom": 13.74, "density_g_per_cm3": 8.42, "formation_energy_eV_per_atom": -2.713, "band_gap_eV": 3.02, "least_direct_gap_eV": 3.4, "magnetic_order": "ferrimagnetic", "net_spin_moment_μB_per_formula_unit": 1.0, "largest_atomic_spin_moment_μB": 0.98}, "measured": ["Measured at an unlisted temperature: a = 12.065 Å, b = 5.615 Å and c = 7.057 Å (Salinas-Sanchez et al., Journal of Solid State Chemistry, 1992; COD 1006056). The relaxed volume is 3.5% larger. In the measured cell, the relaxed fractional coordinates put every atom within 0.06 Å of its measured place."], "notes_on_the_results": {"notes": ["Relaxed BaYb₂CuO₅: space group Pnma, 36 atoms in the primitive cell, 13.74 Å³ per atom, 8.42 g/cm³", "Neighbours: Ba has 11 O at 2.62 to 3.31 Å and 2 Cu at 3.30 and 3.33 Å. Yb1 has 7 O at 2.28 to 2.36 Å. Yb2 has 7 O at 2.25 to 2.39 Å and 1 Cu at 2.98 Å. Cu has 5 O (2 at 1.98, 2 at 2.01 and 1 at 2.32 Å) and 2 Yb at 2.84 and 2.98 Å [CuO₅ square pyramid]. O1 has 2 Yb at 2.25 and 2.28 Å, 1 Cu at 2.32 Å and 3 Ba (1 at 2.62 and 2 at 2.83 Å). O2 and O3 have 1 Cu at 1.98 to 2.01 Å, 3 Yb at 2.29 to 2.39 Å and 2 Ba at 2.97 to 3.31 Å. The shortest Yb–Yb distance is 3.29 Å, Ba–Yb 3.57 Å and Ba–Ba 3.80 Å.", "Formation energy: −2.713 eV per atom, from bcc Ba (space group Im-3m), fcc Yb (space group Fm-3m), fcc Cu (space group Fm-3m) and O₂ molecules.", "Magnetism: undecided, since the lowest states are too close to rank with confidence. One has a net moment of 1.0 μB per formula unit, and the results here are for another, which is ferrimagnetic, with a net moment of 1.00 μB per formula unit (μ₀M = 0.094 T). That doubt is from r²SCAN's search. Spins are opposed in all of the Cu–Yb1 pairs at 2.84 Å and in all of the Cu–Yb2 pairs at 2.98 Å. The moments within atomic spheres, whose radii are about 0.4 of each atom's shortest bond and so grow with it, are Yb1 0.98, Yb2 0.96, Cu −0.67, O2 −0.07, O3 −0.08 μB. r²SCAN searched the magnetic orders from 52 collinear starts. B3LYP ran two states with opposed spins, and the lowest was then relaxed in it, as were parallel spins. In B3LYP it lies 3.8 meV per Yb or Cu atom below them.", "r²SCAN had relaxed the crystal to 13.24 Å³ per atom.", "Band gap (B3LYP): 3.02 eV, from the top of the valence bands at Γ in the minority spin to the bottom of the conduction bands at the zone-boundary point k = (0, 0.5, 0) in the other. The least direct gap within one spin is 3.40 eV, at Γ. On this structure r²SCAN's gap is 0.26 eV, from the zone-boundary point k = (0, 0.5, 0) to a point near k = (0, 0.2, 0), and its least direct gap within one spin is 0.29 eV. Here k is in the reciprocal axes of the conventional cell."]}, "run_times": {"this_calculation": ["The learned potential PET-MAD, first guess at the structure, which DFT may not use (36 atoms): 11 s on 4 vCPUs (Intel Xeon).", "r²SCAN single point, 55 runs (spin-polarised): from 60 s (36 atoms, 24 k-points, light settings) to 38 min (36 atoms, 80 k-points) on 16 vCPUs, summing to 7.2 h.", "r²SCAN single point, 4 runs (36 atoms): from 88 s (24 k-points, light settings) to 4.3 min (16 k-points, spin-polarised) on 4 vCPUs, summing to 13 min.", "r²SCAN single point, 6 runs (72 atoms, 12 k-points, spin-polarised, light settings): 8.6 to 19 min each on 32 vCPUs, summing to 83 min.", "r²SCAN relaxation, with its SCF unconverged (36 atoms, 105 k-points, spin-polarised): 5.6 min on 16 vCPUs (AMD EPYC).", "r²SCAN relaxation (36 atoms, 105 k-points, spin-polarised, 9 steps): 52 min on 32 vCPUs (Intel Xeon).", "r²SCAN single point, with its SCF unconverged, 7 runs (spin-polarised): from 4.3 min (72 atoms, 12 k-points, light settings) to 20 min (36 atoms, 80 k-points) on 16 vCPUs, summing to 68 min.", "B3LYP single point, 3 runs (36 atoms, 16 k-points, spin-polarised): 31 to 55 min each on 32 vCPUs (Intel Xeon), summing to 2.0 h.", "B3LYP single point (36 atoms, 18 k-points, spin-polarised): 38 min on 16 vCPUs (Intel Xeon).", "PBEsol+U single point, 3 runs (36 atoms, 8 k-points, spin-polarised): 2.9 to 4.2 min each on 4 vCPUs (Intel Xeon), summing to 11 min.", "PBEsol+U single point (36 atoms, 8 k-points, spin-polarised): 6.6 min on 16 vCPUs (Intel Xeon).", "PBEsol+U search for the lowest filling of the orbitals, 2 runs (36 atoms, 8 k-points, spin-polarised, light settings): 2.2 to 6.5 min each on 4 vCPUs (Intel Xeon).", "B3LYP single point, with its SCF unconverged, 2 runs (36 atoms, 16 k-points, spin-polarised): 3.9 to 8.2 min each on 32 vCPUs (Intel Xeon).", "B3LYP relaxation, 3 runs (36 atoms, 16 k-points, spin-polarised): from 64 min (7 steps) to 2.9 h (8 steps) on 32 vCPUs, summing to 5.2 h.", "r²SCAN single point with band energies, 3 runs (36 atoms, 80 k-points, spin-polarised): from 4.0 min (bands at 24 k-points) to 9.8 min (bands at 88 k-points) on 16 vCPUs, summing to 23 min.", "B3LYP single point with band energies (36 atoms, 18 k-points, bands at 3 k-points, spin-polarised): 17 min on 32 vCPUs (AMD EPYC).", "Together these used 474 vCPU-hours."]}}